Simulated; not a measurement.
{"formula": "CoTi4Se8", "space_group": "C2/m", "property": "Bader charges", "method": {"name": "r²SCAN, with Bader's analysis of the density", "program": "our DFT code", "known_error": "In our tests on over 100 crystals, our DFT code's and VASP's mean charges of an element differed by 0.01 e in the median, and by about 0.3 e at most, in perchlorates, where our DFT code's match a calculation with all the electrons."}, "notes": ["Sites are numbered by element in the order of the structure's list, and are given only where an element's atoms differ by 0.05 e or more.", "A Bader charge is not an oxidation state: in a salt it's usually smaller, and in an alloy it also counts how the atoms share the space.", "Our own script averages the atoms' charges, and gives any maximum of the density on a bond between two like atoms of a non-metal or metalloid to those atoms.", "Electrons between the atoms, as in an electride, count as an atom's unless the density has a maximum there.", "The remaining notes are on the crystal's structure and ground state.", "Without a U, r²SCAN can turn an insulating sulfide or selenide with moments into a metal, as r²SCAN did GaV₄S₈ in our tests, though most such metals had no gap in HSE06 either.", "r²SCAN can give a metal moments that are too large, or that the real one lacks, and can choose the wrong order."], "caution": "The crystal's structure or ground state is in some doubt; see the notes after the results.", "structure": {"cell": {"a": 11.996, "b": 7.161, "c": 8.594, "beta": 133.91}, "sites": [["Co", "2a", 0, 0, 0], ["Ti", "4h", 0, 0.2609, 0.5], ["Ti", "4i", 0.2521, 0, 0.0069], ["Se", "4i", 0.0396, 0, 0.3326], ["Se", "4i", 0.456, 0, 0.6683], ["Se", "8j", 0.2062, 0.2506, 0.1684]], "relaxed_in": "r²SCAN", "starting_structure": "a calculated one, made by putting other elements into a structure from the Materials Project or the Crystallography Open Database and relaxing it with the learned potential PET-OMat"}, "values": {"mean_charges_e": {"Co": 0.67, "Ti": 1.67, "Se": -0.92}, "charges_of_unlike_sites_e": {"Se1": -0.94, "Se2": -0.89, "Se3": -0.93}, "mean_basin_volumes_Å3": {"Co": 11.7, "Ti": 9.7, "Se": 26.9}}, "ground_state": {"method": "r²SCAN", "program": "our DFT code", "energy_above_hull_meV_per_atom": 0, "magnetic_order": "ferromagnetic", "kind_of_order_is_decided_in_this_method": false}, "notes_on_the_results": {"notes": ["The remaining notes are on the crystal's structure and ground state.", "The magnetic order is undecided, since the lowest states are too close to rank with confidence."]}, "run_times": {"this_property": ["Our DFT code, r²SCAN single point with Bader charges (13 atoms, 384 k-points, spin-polarised): 68 s on 16 vCPUs (AMD EPYC)."]}}